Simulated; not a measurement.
{"formula": "Ni2VGa", "space_group": "Fm-3m", "property": "relaxed structure and ground state", "method": {"name": "rVV10", "program": "VASP 6.6.1", "in_general": "The crystal is relaxed with density functional theory in VASP, a plane-wave PAW code, using rVV10, a nonlocal van der Waals functional, with spin. DFT starts from a learned potential's guess (PET-MAD or PET-OMat) where that lies near the starting structure, and from the starting structure too where the guess goes far. A few collinear magnetic orders are tried wherever a moment survives, and the relaxation keeps the starting symmetry unless such an order lowers it. All this is at 0 K, for perfectly ordered crystals, without zero-point energy, spin–orbit coupling or a Hubbard U. VASP gives the energies, forces and stresses, and our own optimiser moves the atoms and the cell, with the stress corrected for the finite cutoff."}, "values": {"volume_Å3_per_atom": 12.38, "density_g_per_cm3": 7.98, "formation_energy_eV_per_atom": -0.249, "band_gap_eV": 0.0, "magnetic_order": "none"}, "structure": {"cell": {"a": 5.83}, "sites": [["Ni", "8c", 0.25, 0.25, 0.25], ["V", "4a", 0, 0, 0], ["Ga", "4b", 0.5, 0.5, 0.5]], "relaxed_in": "rVV10", "starting_structure": "a measured one from the Crystallography Open Database", "before_relaxation": {"space_group": "Fm-3m", "cell": {"a": 5.806}, "sites": [["Ni", "8c", 0.25, 0.25, 0.25], ["V", "4a", 0, 0, 0], ["Ga", "4b", 0.5, 0.5, 0.5]]}}, "measured": ["Measured at an unlisted temperature: a = 5.806 Å (Dopovidi Akademii Nauk Ukrains'koi RSR, page 1329, 1962; COD 1522462). The relaxed volume is 1.2% larger."], "notes_on_the_results": {"notes": ["Relaxed Ni₂VGa: space group Fm-3m, 4 atoms in the primitive cell, 12.38 Å³ per atom, 7.98 g/cm³", "Neighbours: Ni has 4 V at 2.52 Å, 4 Ga at 2.52 Å and 6 Ni at 2.91 Å. V has 8 Ni at 2.52 Å and 6 Ga at 2.91 Å. Ga has 8 Ni at 2.52 Å and 6 V at 2.91 Å.", "Formation energy: −0.249 eV per atom, from ferromagnetic fcc Ni (space group Fm-3m), bcc V (space group Im-3m) and α-Ga (space group Cmce).", "Magnetism: no moments. No lower state came from starting with parallel or opposed spins.", "Band gap (rVV10): none, so it is a metal. The density of states at the Fermi level, averaged over about 0.1 eV, is 0.86 per eV per atom."]}, "run_times": {"this_calculation": ["VASP, rVV10 single point, 12 runs (light settings): from 24 s (4 atoms, 8×8×8 k-mesh, spin-polarised) to 5.2 min (8 atoms, 256 k-points, spin-polarised) on 16 vCPUs, summing to 22 min.", "The learned potential PET-OMat, finite-difference Hessian to precondition DFT's relaxation, 2 runs (4 atoms): 7 to 8 s each on 4 vCPUs (Intel Xeon).", "VASP, rVV10 relaxation, 2 runs (4 atoms): 2.2 min (7×7×7 k-mesh, 5 steps) and 3.5 min (13×13×13 k-mesh, 4 steps) on 16 vCPUs.", "VASP, rVV10 single point with band energies (4 atoms, 1,024 k-points, bands at 96 k-points): 1.9 min on 16 vCPUs (AMD EPYC).", "Together these used 7.8 vCPU-hours."]}}